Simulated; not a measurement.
{"formula": "Pd15Zn4Sb", "space_group": "P4/mmm", "property": "optical response and colour of a metal", "method": {"name": "r²SCAN", "program": "dft", "known_error": "In our tests on 21 metals, its reflectance near 633 nm missed the measured one by 4 percentage points in the median, but by 19 to 28 in copper, TiN and AuAl₂, and in an earlier test by 38 in VN."}, "notes": ["The spectrum is that of independent particles, without local fields or spin–orbit coupling. The free electrons' damping isn't calculated, but taken as 0.1 eV. The transitions between bands are smeared by 0.1 eV, and their lifetimes, which would smooth peaks and dips, are left out.", "A reflectance is a flat surface's at normal incidence, and the colour is that of its mirror reflection in daylight. They and ε are means over polarisations. The film is free-standing and has that mean ε, and the sunlight is AM1.5G. The sphere is far smaller than the wavelength, and a value for a range is a mean over photon energy.", "The lowest plasmon is taken as the first energy at which ε₁ rises through zero with an ε₂ under 2, or under 5 if that zero is sharp."], "values": {"unscreened_plasma_energy_of_free_electrons_eV": 3.86, "least_unscreened_plasma_energy_over_polarisations_eV": 3.41, "polarisation_of_plasmon_and_onset": "across c", "lowest_plasmon_eV": null, "interband_onset_eV": null, "reflectance_percent": {"450 nm": 61, "550 nm": 62, "633 nm": 62, "650 nm": 63}, "permittivity_at_633_nm": {"ε1": -7.2, "ε2": 22}, "interband_ε2": {"0.5 eV": 138, "0.75 eV": 68, "1 eV": 39, "1.25 eV": 27, "1.5 eV": 23, "2 eV": 21, "3 eV": 11, "5 eV": 5.4}, "plasmonic_quality_−ε1/ε2_at_633_nm": 0.33, "colour_CIELAB": {"L*": 83, "a*": -1, "b*": 1, "C*": 1}, "sunlight_absorbed_by_an_opaque_piece_percent": 33, "daylight_through_a_10_nm_film_percent": 21, "width_of_hyperbolic_range_eV": 0.0, "absorption_of_a_small_sphere_in_water_um2_per_um3": {"400 to 700 nm": 16, "700 to 1350 nm": 4.7}, "mean_interband_ε2_from_800_to_2500_nm": 51}, "structure": {"cell": {"a": 3.932, "c": 19.234}, "sites": [["Pd", "1a", 0, 0, 0], ["Pd", "2e", 0, 0.5, 0.5], ["Pd", "2g", 0, 0, 0.2052], ["Pd", "2g", 0, 0, 0.4023], ["Pd", "4i", 0, 0.5, 0.106], ["Pd", "4i", 0, 0.5, 0.3043], ["Zn", "2h", 0.5, 0.5, 0.2064], ["Zn", "2h", 0.5, 0.5, 0.4016], ["Sb", "1c", 0.5, 0.5, 0]], "relaxed_in": "r²SCAN", "starting_structure": "a calculated one from the Alexandria database"}, "ground_state": {"method": "r²SCAN", "program": "dft", "energy_above_hull_meV_per_atom": 51, "magnetic_order": "none"}, "notes_on_the_results": {"notes": ["The free electrons' plasma energy is 3.86 eV (4.1 across c and 3.4 along c). The plasmon is given for light polarised across c, where the crystal conducts best. That polarisation's ε₁ first rises through zero at 7.11 eV, but with an ε₂ of 3.2 that is too damped to count as a plasmon. With such a loss a zero counts only if its width is under a fifth of its energy, and this one's width is more than that energy. That polarisation has no plasmon up to 24 eV.", "For light polarised across c, the ε₂ of the transitions between bands is already over 1 at 0.3 eV, the lowest energy that is looked at, so no onset is given.", "Between 0.5 and 5 eV, a small sphere of it in water absorbs with its most prominent peak at 4.04 eV, where its cross-section for each volume is 66 μm² per μm³ and ε is −2.1 + 6.0i. By 5 eV that cross-section has risen further, to 93. The sphere's plasmon needs ε₁ near −3.5 and a small ε₂.", "From 7.12 eV to 7.26 eV, ε₁ is negative for one polarisation and positive for another. But to count as hyperbolic it has to be larger in size than ε₂ in both, and no such range is 0.05 eV wide. Within that stretch it comes nearest at 7.22 eV, where ε is 0.09 + 3.2i across c and −0.08 + 3.0i along c."]}, "run_times": {"this_property": ["r²SCAN single point with independent-particle optics (20 atoms, 256 k-points, 128-point k-mesh for the optics, 335 bands, k·p interpolation between the k-points): 6.3 min on 4 vCPUs (Intel Xeon)."]}}